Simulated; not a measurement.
{"formula": "Ti3GeC2", "space_group": "P6_3/mmc", "property": "the elastic constants, and the bulk, shear and Young's moduli", "method": {"name": "small strains, starting from the crystal as relaxed in BLYP", "program": "our DFT code", "run_in": "BLYP", "as_run": ["Our DFT code strained the relaxed crystal, in BLYP."], "in_general": "The cell is strained slightly along each independent direction, its atoms are relaxed, and the elastic constants are read from the stresses, in the ground state's own method and magnetic order. The moduli are Hill's means for a dense polycrystal at 0 K. They say how a perfect crystal gives at first, and nothing of when it yields or breaks. Our DFT code, VASP or ABINIT gives the forces and stresses, and our own scripts fit the constants to them. Outside our DFT code they also relax the atoms, and they correct VASP's stress for its cutoff."}, "notes": ["Our DFT code strained the relaxed crystal, in BLYP."], "structure": {"cell": {"a": 3.14, "c": 18.069}, "sites": [["Ti", "2a", 0, 0, 0], ["Ti", "4f", "1/3", "2/3", 0.1317], ["Ge", "2b", 0, 0, 0.25], ["C", "4f", "1/3", "2/3", 0.572]], "relaxed_in": "BLYP", "starting_structure": "a calculated one from the Materials Project"}, "values": {"bulk_modulus_in_GPa": 157, "shear_modulus_in_GPa": 112, "Young's_modulus_in_GPa": 271}, "notes_on_the_results": {"notes": ["Elastic constants in GPa (atoms relaxed under strains of about 2%, x along a and y in the plane of a and b): C₁₁ = 321, C₁₂ = 86.3, C₁₃ = 77.9, C₃₃ = 290, C₄₄ = 106.", "A polycrystal, by Hill's mean: bulk modulus 157 GPa, shear modulus 112 GPa, Young's modulus 271 GPa, Poisson's ratio 0.21."]}, "run_times": {"this_calculation": ["Our DFT code, BLYP relaxation in a fixed cell for the elastic constants, 4 runs (12 atoms, 1,936 k-points): from 17 s (5 steps) to 2.5 min (6 steps) on 16 vCPUs (AMD EPYC), summing to 4.5 min."]}}